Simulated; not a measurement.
{"formula": "La2O2(O2)", "space_group": "C2/m", "property": "Seebeck coefficient against doping and temperature", "of": {"carriers": "electrons"}, "method": {"name": "Boltzmann equation at a constant relaxation time, on r²SCAN's bands with spin–orbit coupling", "program": "The DFT code and BoltzTraP2 26.3.1"}, "notes": ["BoltzTraP2 interpolated the bands from 380 k-points that symmetry leaves distinct, and misses further points near the edges by about 1 meV.", "Each mass is that of one parabolic band with as many electrons and the same conductivity or Seebeck coefficient.", "The values without an axis are for grains of all orientations side by side. In so low a symmetry the axes are the conductivity's principal ones, which are found anew at each doping and temperature.", "While one sign of carrier conducts, the coefficient depends on how the relaxation time changes with energy, and not on its length. The second set of values has scattering in proportion to the density of states, which in doped crystals missed measurements by more, nearly always falling short, and sometimes had the wrong sign.", "Doping only moves the Fermi level in the static crystal's bands, which is crude at 10²¹ per cm³. Phonon drag and polarons are left out, and whether the crystal can be so doped or so heated isn't calculated.", "The remaining notes are on the crystal's structure and ground state.", "The gap in r²SCAN is typically 20 to 30% too narrow, by our tests."], "caution": "Some of these results are doubtful; see the notes after them.", "structure": {"cell": {"a": 6.811, "b": 4.126, "c": 6.684, "beta": 97.84}, "sites": [["La", "4i", 0.2009, 0, 0.2312], ["O", "4i", 0.1533, 0, 0.8614], ["O", "4i", 0.4271, 0, 0.5728]], "relaxed_in": "r²SCAN", "starting_structure": "a calculated one from the Open Quantum Materials Database"}, "values": {"net_doping_per_cm3": [1e+18, 1e+19, 1e+20, 1e+21], "seebeck_coefficient_microvolt_per_K": {"300 K": [-628, -431, -240, -94], "600 K": [-730, -532, -336, -156], "900 K": [-782, -584, -387, -196]}, "seebeck_coefficient_with_scattering_by_density_of_states_microvolt_per_K": {"300 K": [-566, -368, -177, -40], "600 K": [-657, -459, -263, -88], "900 K": [-714, -516, -319, -132]}, "seebeck_coefficient_by_axis_microvolt_per_K": {"best conducting": {"300 K": [-624, -426, -235, -88], "600 K": [-720, -522, -326, -145], "900 K": [-771, -573, -375, -184]}, "second": {"300 K": [-626, -428, -237, -92], "600 K": [-731, -533, -337, -160], "900 K": [-787, -588, -391, -202]}, "third": {"300 K": [-686, -489, -300, -128], "600 K": [-782, -583, -385, -189], "900 K": [-813, -615, -416, -217]}}, "conductivity_over_relaxation_time_1e18_per_ohm_m_s": {"300 K": [0.019, 0.19, 1.9, 16], "600 K": [0.016, 0.16, 1.5, 14], "900 K": [0.012, 0.12, 1.2, 11]}, "conductivity_over_relaxation_time_by_axis_1e18_per_ohm_m_s": {"best conducting": {"300 K": [0.029, 0.29, 2.8, 23], "600 K": [0.022, 0.22, 2.2, 19], "900 K": [0.017, 0.17, 1.6, 14]}, "second": {"300 K": [0.025, 0.25, 2.4, 21], "600 K": [0.02, 0.2, 2.0, 18], "900 K": [0.016, 0.16, 1.6, 14]}, "third": {"300 K": [0.0032, 0.032, 0.34, 4.9], "600 K": [0.0042, 0.043, 0.43, 4.6], "900 K": [0.004, 0.04, 0.4, 4.0]}}, "fermi_level_above_the_conduction_band_bottom_eV": {"300 K": [-0.12, -0.06, 0.0, 0.11], "600 K": [-0.31, -0.19, -0.07, 0.08], "900 K": [-0.53, -0.35, -0.17, 0.03]}, "conductivity_mass_in_electron_masses": {"300 K": [1.5, 1.5, 1.5, 1.7], "600 K": [1.8, 1.8, 1.8, 2.1], "900 K": [2.3, 2.3, 2.3, 2.6]}, "seebeck_mass_in_electron_masses": {"300 K": [2.8, 2.8, 2.9, 3.3], "600 K": [3.1, 3.1, 3.2, 3.2], "900 K": [3.1, 3.1, 3.1, 3.1]}, "highest_power_factor_over_relaxation_time_1e10_W_per_m_K2_s": {"300 K": 15, "600 K": 33, "900 K": 42}, "doping_at_that_power_factor_per_cm3": {"300 K": 6e+20, "600 K": 9e+20, "900 K": 1e+21}, "seebeck_coefficient_at_that_power_factor_microvolt_per_K": {"300 K": -120, "600 K": -162, "900 K": -196}, "gap_of_these_bands_eV": 3.96}, "ground_state": {"method": "r²SCAN", "program": "dft", "energy_above_hull_meV_per_atom": 0, "magnetic_order": "none"}, "notes_on_the_results": {"notes": ["The bands have a gap of 3.96 eV, against a gap of 3.96 eV without spin–orbit coupling. r²SCAN puts empty f bands too low and filled ones too high, so these results would be unreliable if the narrow f bands of La lay near a band edge, which this calculation doesn't tell.", "Within 0.3 eV of their bottom, the conduction bands have minima at the zone-boundary point k = (0, 0, 0.5) (one valley) and at a point near k = (1, 0.33, −0.5) (2 valleys, 0.06 eV higher). Here k is in the reciprocal axes of the conventional cell. Valleys with a barrier of under 15 meV between them count as one.", "The highest power factor is sought among the dopings of 10¹⁷ to 10²¹ per cm³ that give the coefficient the carriers' own sign, and leave the Fermi level within 0.5 eV of the gap. At 900 K it is still rising at one of those limits."], "on_the_method": {"known_error": "In our only tests with gaps over 1 eV in r²SCAN, on three oxides and TiCoSb, whose gaps reach 2.2 eV, it fell short of all 14 measured coefficients, typically by a third."}}, "run_times": {"this_property": ["r²SCAN+SOC single point with band energies, 2 runs (6 atoms, 108 k-points): 8 s (bands at 124 k-points) and 16 s (bands at 296 k-points) on 16 vCPUs (AMD EPYC).", "BoltzTraP2, band interpolation and Boltzmann transport (6 atoms, 8 bands, 380 irreducible k-points): 7 s on 4 vCPUs (Intel Xeon).", "BoltzTraP2, band interpolation and search for valleys (6 atoms, 8 bands, 380 irreducible k-points): 3 s on 4 vCPUs (Intel Xeon).", "Together these used 7.1 vCPU-minutes."]}}